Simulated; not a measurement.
{"formula": "TaW7", "space_group": "Im-3m", "property": "surface energy and work function", "of": {"face": "(2 1 1)", "termination": "half a plane of W, with TaW3 at 1.30 Å beneath it as cut"}, "method": {"name": "r²SCAN on a slab", "program": "dft", "known_error": "In our r²SCAN tests, work functions were 0.2 eV too low on average and up to 0.7 (37 faces of 16 crystals), and five elements' mean surface energies within 21% of measurement; compounds' are untested."}, "notes": ["The surface stress is rough: in our test on one face of a metal, it went from 0.8 to 1.9 N/m with the mesh and the thickness.", "The cut leaves half of one plane on each side, and a face that ends in a whole plane can have very different values.", "The cut breaks 48.4 W–W (2.75 to 3.18 Å) and 16.1 Ta–W (2.75 to 3.18 Å) bonds per nm², for the two new faces together.", "The slab is bare and stoichiometric. A learned potential (PET-OMat) chose its cut and starting positions, from which r²SCAN relaxed it. A reconstruction may have been missed, and no other thickness was tried.", "The values leave out spin–orbit coupling."], "values": {"surface_energy_J_per_m2": 3.88, "work_function_eV": 4.42, "tensile_surface_stress_averaged_over_directions_N_per_m": 3.6, "outer_atoms_move_out_from_slab_middle_A": {"W": -0.24}}, "structure": {"cell": {"a": 6.361}, "sites": [["Ta", "2a", 0, 0, 0], ["W", "6b", 0, 0.5, 0.5], ["W", "8c", 0.25, 0.25, 0.25]], "relaxed_in": "r²SCAN", "starting_structure": "an ordered model of a disordered alloy, made by putting other elements into a structure from the Materials Project or the Crystallography Open Database and relaxing it with the learned potential PET-OMat", "slab": {"atoms": 32, "thickness_A": 10.4, "surface_cell": {"a": 5.51, "b": 9.0, "gamma": 90.0}}}, "ground_state": {"method": "r²SCAN", "program": "dft", "energy_above_hull_meV_per_atom": 2, "magnetic_order": "none"}, "notes_on_the_results": {"notes": ["Another cut of this face gives 3.71 J/m², as the mean of its two sides."]}, "run_times": {"this_property": ["The learned potential PET-OMat, first guess at the structure, which DFT may not use (8 atoms): 8 s on 4 vCPUs (Intel Xeon).", "The learned potential PET-OMat, screening and relaxations of candidate slabs, 3 runs (at most 112 atoms): from 29 s (1 face) to 52 s (7 faces) on 16 vCPUs (AMD EPYC), summing to 1.9 min.", "r²SCAN relaxation in a fixed cell, 5 runs (cell with vacuum): from 26 s (24 atoms, 49 k-points, 5 steps) to 1.9 min (32 atoms, 35 k-points, 6 steps) on 16 vCPUs, summing to 4.6 min.", "r²SCAN single point, 6 runs: from 18 s (24 atoms, 100 k-points, cell with vacuum) to 65 s (32 atoms, 81 k-points, cell with vacuum) on 16 vCPUs, summing to 4.8 min.", "r²SCAN single point, 2 runs (8 atoms): 39 s (1,500 k-points) and 61 s (1,701 k-points) on 4 vCPUs (AMD EPYC).", "Together these used 3.1 vCPU-hours.", "These runs were for 5 cuts of its faces together."]}}